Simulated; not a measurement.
{"formula": "CsTe2O6", "space_group": "Fd-3m", "property": "electric field gradients and quadrupole couplings", "method": {"name": "r²SCAN", "program": "dft", "known_error": "These runs use's own PAW data, which differ from the ground state's."}, "notes": ["The gradients are for atoms at rest. Vzz is the tensor's principal value of largest size. A coupling is the size of eQVzz/h, for the isotope's tabulated quadrupole moment Q (Stone, IAEA, INDC(NDS)-0833, 2021).", "Spin–orbit coupling is left out, which can move the gradients at and beside Te. In our tests it moved some heavy elements' by next to nothing, and Bi's in Bi₂Se₃ by over half.", "The remaining notes are on the crystal's structure and ground state.", "A measured crystal that otherwise matches it is reported with a distortion to a lower symmetry, which the calculated one lacks.", "A real form can lie above another if it is made at high pressure or temperature. DFT can also misrank two forms, as r²SCAN puts rutile above anatase, and hcp Co above bcc."], "caution": "Some of these results are doubtful; see the notes after them.", "structure": {"origin_choice": 2, "cell": {"a": 10.445}, "sites": [["Cs", "8a", 0.125, 0.125, 0.125], ["Te", "16d", 0.5, 0.5, 0.5], ["O", "48f", 0.4332, 0.125, 0.125]], "relaxed_in": "r²SCAN", "starting_structure": "a calculated one from the Materials Project"}, "values": {"sites": {"Cs": {"Vzz_1e21_V_per_m2": 0.0}, "Te": {"Vzz_1e21_V_per_m2": -6.75, "asymmetry": 0.0}, "O": {"Vzz_1e21_V_per_m2": 15.8, "asymmetry": 0.3, "Vzz_axis": "along ⟨110⟩", "isotope": "17O", "quadrupole_coupling_size_MHz": 9.78, "highest_NQR_line_MHz": 2.88}}}, "ground_state": {"method": "r²SCAN", "program": "dft", "energy_above_hull_meV_per_atom": 9, "magnetic_order": "none"}, "notes_on_the_results": {"notes": ["By Löwdin's projections in the DFT code, O's p orbital along the axis of Vzz holds 1.41 electrons, and the two across it 1.82 each on average. These counts move charge from anions to cations, so they compare only between sites with like neighbours, and to about 0.03 electron. In our tests such counts followed large changes of a gradient, but not always those of about 10%.", "At Te, a coarser mesh of k-points may change the gradient by up to a quarter, or by 0.04 × 10²¹ V/m² where it is small.", "The remaining notes are on the crystal's structure and ground state.", "The crystal lies 9 meV per atom above another structure of this formula, a measured one (COD 4326104) in space group R-3m.", "The ground state's bands, in r²SCAN, touch or overlap only slightly, and that functional can close a real gap."]}, "run_times": {"this_property": ["r²SCAN single point with electric field gradients (18 atoms, 9×9×9 k-mesh): 14 s on 4 vCPUs (Intel Xeon).", "r²SCAN single point with electric field gradients on a coarser k-mesh as a check (18 atoms, 7×7×7 k-mesh): 24 s on 4 vCPUs (Intel Xeon).", "r²SCAN single point (18 atoms, 5×5×5 k-mesh): 11 s on 4 vCPUs (AMD EPYC).", "Together these used 3.3 vCPU-minutes."]}}